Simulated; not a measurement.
{"formula": "BaLaPt4Ge4", "space_group": "Pm", "property": "electric field gradients and quadrupole couplings", "method": {"name": "r²SCAN", "program": "dft", "known_error": "In our tests on 74 crystals, 83 quadrupole couplings of various elements lay typically 10% from the measured ones, and within 25% four times in five, though small ones can be far off."}, "notes": ["Spin–orbit coupling is left out, which can move the gradients at and beside Pt. In our tests it moved some heavy elements' by next to nothing, and Bi's in Bi₂Se₃ by over half."], "caution": "Some of these results are doubtful; see the notes after them.", "structure": {"cell": {"a": 4.513, "b": 4.481, "c": 10.012, "beta": 90.65}, "sites": [["Ba", "1a", 0, 0, 0], ["La", "1b", 0.5025, 0.5, 0.4909], ["Pt", "1a", 0.0086, 0, 0.373], ["Pt", "1a", 0.5396, 0, 0.741], ["Pt", "1b", 0.4971, 0.5, 0.1336], ["Pt", "1b", 0.9627, 0.5, 0.7354], ["Ge", "1a", 0.0323, 0, 0.6223], ["Ge", "1a", 0.5063, 0, 0.2524], ["Ge", "1b", 0.4768, 0.5, 0.8631], ["Ge", "1b", 0.9992, 0.5, 0.2512]], "relaxed_in": "r²SCAN", "starting_structure": "a calculated one, made by putting other elements into a structure from the Materials Project or the Crystallography Open Database and relaxing it with the learned potential PET-OMat"}, "values": {"sites": null}, "ground_state": {"method": "r²SCAN", "program": "dft", "energy_above_hull_meV_per_atom": 31, "magnetic_order": "none"}, "notes_on_the_results": {"notes": ["The gradients are for atoms at rest. Vzz is the tensor's principal value of largest size, in 10²¹ V/m², and η its asymmetry. A site's number counts its element's sites in the structure's order. None is given as a value, since a gradient at Pt didn't settle.", "At Pt1, Vzz = +1.92 towards a neighbouring Ge and η = 0.45. A coarser mesh of k-points changes it by 8%.", "At Pt2, Vzz = +15.9 at 66° to its shortest bond (to Ge) and η = 0.50.", "The gradient at Pt3 didn't settle, since its Vzz of about +1.20 changes by 0.35 on a coarser mesh of k-points.", "At Pt4, Vzz = +15.7 at 65° to its shortest bond (to Ge) and η = 0.31.", "By Löwdin's projections, Pt1's d orbitals hold 8.93 electrons, and dxy + dx²−y² − (dxz + dyz)/2 − dz² is 0.00, with z along the axis of Vzz; Pt2's d orbitals hold 9.01 electrons, and dxy + dx²−y² − (dxz + dyz)/2 − dz² is −0.06, with z along the axis of Vzz; Pt4's d orbitals hold 9.01 electrons, and dxy + dx²−y² − (dxz + dyz)/2 − dz² is −0.07, with z along the axis of Vzz. These counts move charge from anions to cations, so they compare only between sites with like neighbours, and to about 0.03 electron. A positive imbalance makes Vzz more positive, but uneven p orbitals, which aren't counted, often outweigh it.", "Vzz at other sites: Ba +1.76, La +2.39 (with η = 0.96, so of unsure sign), Ge1 +2.21, Ge2 −8.53, Ge3 +2.68, Ge4 −8.49.", "At another element's site that isn't called unsure, a coarser mesh of k-points may change the gradient by up to a quarter, or by 0.04 × 10²¹ V/m² where it is small."]}, "run_times": {"this_property": ["r²SCAN single point with electric field gradients, 2 runs (10 atoms, 800 eV cutoff): 2.1 min (896 k-points) and 3.8 min (1,872 k-points) on 16 vCPUs (AMD EPYC).", "r²SCAN single point (10 atoms, 432 k-points): 26 s on 16 vCPUs (AMD EPYC).", "Together these used 1.7 vCPU-hours."]}}